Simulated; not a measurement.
{"formula": "In4Se3", "space_group": "Pnnm", "property": "relaxed structure and ground state", "method": {"name": "vdW-DF3-opt2", "program": "VASP 6.6.1", "in_general": "The crystal is relaxed with density functional theory in VASP, a plane-wave PAW code, using vdW-DF3-opt2, a nonlocal van der Waals functional, with spin. DFT starts from a learned potential's guess (PET-MAD or PET-OMat) where that lies near the starting structure, and from the starting structure too where the guess goes far. A few collinear magnetic orders are tried wherever a moment survives, and the relaxation keeps the starting symmetry unless such an order lowers it. All this is at 0 K, for perfectly ordered crystals, without zero-point energy, spin–orbit coupling or a Hubbard U. VASP gives the energies, forces and stresses, and our own optimiser moves the atoms and the cell, with the stress corrected for the finite cutoff."}, "values": {"volume_Å3_per_atom": 27.97, "density_g_per_cm3": 5.91, "formation_energy_eV_per_atom": -0.425, "band_gap_eV": 0.06, "least_direct_gap_eV": 0.06, "magnetic_order": "none"}, "structure": {"cell": {"a": 12.388, "b": 15.262, "c": 4.142}, "sites": [["In", "4g", 0.0224, 0.1838, 0], ["In", "4g", 0.1038, 0.4238, 0], ["In", "4g", 0.1449, 0.0302, 0], ["In", "4g", 0.1627, 0.7094, 0], ["Se", "4g", 0.3453, 0.4198, 0], ["Se", "4g", 0.3516, 0.0935, 0], ["Se", "4g", 0.3644, 0.7701, 0]], "relaxed_in": "vdW-DF3-opt2", "starting_structure": "a calculated one from the Materials Project", "before_relaxation": {"space_group": "Pnnm", "cell": {"a": 12.485, "b": 15.579, "c": 4.115}, "sites": [["In", "4g", 0.0263, 0.188, 0], ["In", "4g", 0.1069, 0.4247, 0], ["In", "4g", 0.1439, 0.0361, 0], ["In", "4g", 0.1603, 0.7108, 0], ["Se", "4g", 0.343, 0.4293, 0], ["Se", "4g", 0.3472, 0.0988, 0], ["Se", "4g", 0.3599, 0.7705, 0]]}}, "notes_on_the_results": {"notes": ["Relaxed In₄Se₃: space group Pnnm, 28 atoms in the primitive cell, 27.97 Å³ per atom, 5.91 g/cm³", "Neighbours: In1 has 2 In at 2.79 and 2.81 Å and 4 Se (2 at 2.83 and 2 at 3.41 Å) [InSe₄, flat, with angles of 75, 94, 95 and 169°]. In2 has 5 Se (1 at 2.99, 2 at 3.15 and 2 at 3.36 Å) and 1 In at 3.47 Å [2 more Se at 3.76 Å]. In3 and In4 have 3 Se at 2.66 to 2.74 Å and 1 In at 2.79 to 2.81 Å [InSe₃, with angles of 99, 100, 102 and 107°]. Se1 has 5 In (2 at 2.67, 1 at 2.99 and 2 at 3.41 Å, the nearest two 102° apart). Se2 has 5 In (2 at 2.73, 1 at 2.74 and 2 at 3.36 Å). Se3 has 5 In (1 at 2.66, 2 at 2.83 and 2 at 3.15 Å).", "Formation energy: −0.425 eV per atom, from tetragonal In (space group I4/mmm) and trigonal Se (space group P3_121).", "Magnetism: no moments survive from a start with parallel spins.", "Band gap (vdW-DF3-opt2): 0.06 eV, direct, at a point near k = (0, 0.07, 0). Here k is in the reciprocal axes of the conventional cell."]}, "run_times": {"this_calculation": ["VASP, vdW-DF3-opt2 single point (28 atoms, 8 k-points, spin-polarised, light settings): 4.7 min on 32 vCPUs (AMD EPYC).", "The learned potential PET-OMat, finite-difference Hessian to precondition DFT's relaxation, 2 runs (28 atoms): 9 to 11 s each on 4 vCPUs (AMD EPYC).", "VASP, vdW-DF3-opt2 relaxation, 2 runs (28 atoms): 20 min (12 k-points, 5 steps) and 31 min (24 k-points, 3 steps) on 32 vCPUs.", "VASP, vdW-DF3-opt2 single point with band energies (28 atoms, 24 k-points, bands at 171 k-points): 53 min on 32 vCPUs (AMD EPYC).", "Together these used 58 vCPU-hours."]}}